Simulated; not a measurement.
{"formula": "BaCu4Ga2", "space_group": "I4/mcm", "property": "optical response and colour of a metal", "method": {"name": "r²SCAN", "program": "dft", "known_error": "In our tests on 21 metals, its reflectance near 633 nm missed the measured one by 4 percentage points in the median, but by 19 to 28 in copper, TiN and AuAl₂, and in an earlier test by 38 in VN."}, "notes": ["The spectrum is that of independent particles, without local fields or spin–orbit coupling. The free electrons' damping isn't calculated, but taken as 0.1 eV. The transitions between bands are smeared by 0.1 eV, and their lifetimes, which would smooth peaks and dips, are left out.", "A reflectance is a flat surface's at normal incidence, and the colour is that of its mirror reflection in daylight. They and ε are means over polarisations. The film is free-standing and has that mean ε, and the sunlight is AM1.5G. The sphere is far smaller than the wavelength, and a value for a range is a mean over photon energy. The dip is the lowest clear local minimum from 390 to 750 nm, and its place is only rough.", "r²SCAN puts the filled d bands of Cu too high, so any transitions from them begin too low, in a true metal by some tenths of an eV.", "The lowest plasmon is taken as the first energy at which ε₁ rises through zero with an ε₂ under 2, or under 5 if that zero is sharp. The strongest peak of energy loss can lie far higher."], "structure": {"cell": {"a": 8.01, "c": 7.446}, "sites": [["Ba", "4a", 0, 0, 0.25], ["Cu", "16l", 0.1352, 0.6352, 0.1614], ["Ga", "8h", 0.3423, 0.8423, 0]], "relaxed_in": "r²SCAN", "starting_structure": "a calculated one from the Alexandria database"}, "values": {"unscreened_plasma_energy_of_free_electrons_eV": 4.35, "least_unscreened_plasma_energy_over_polarisations_eV": 4.14, "polarisation_of_plasmon_and_onset": "along c", "lowest_plasmon_eV": 2.0, "interband_onset_eV": null, "width_of_clear_window_above_plasmon_eV": 0.0, "reflectance_percent": {"450 nm": 47, "550 nm": 46, "633 nm": 53, "650 nm": 56}, "permittivity_at_633_nm": {"ε1": -5.3, "ε2": 10}, "dip_in_reflectance": {"wavelength_nm": 420, "reflectance_percent": 44}, "interband_ε2": {"0.5 eV": 99, "0.75 eV": 43, "1 eV": 27, "1.25 eV": 20, "1.5 eV": 14, "2 eV": 9.6, "3 eV": 12, "5 eV": 5.4}, "plasmonic_quality_−ε1/ε2_at_633_nm": 0.52, "colour_CIELAB": {"L*": 74, "a*": 4, "b*": 1, "C*": 4}, "sunlight_absorbed_by_an_opaque_piece_percent": 36, "daylight_through_a_10_nm_film_percent": 42, "width_of_hyperbolic_range_eV": 0.0, "absorption_of_a_small_sphere_in_water_um2_per_um3": {"400 to 700 nm": 23, "700 to 1350 nm": 5.8}, "mean_interband_ε2_from_800_to_2500_nm": 34}, "ground_state": {"method": "r²SCAN", "program": "dft", "energy_above_hull_meV_per_atom": 73, "magnetic_order": "none"}, "notes_on_the_results": {"notes": ["The free electrons' plasma energy is 4.35 eV (4.1 across c and 4.8 along c). The plasmon is given for light polarised along c, where the crystal conducts best. With the transitions between bands, the lowest plasmon lies at 2.00 eV, where that polarisation's ε₁ rises through zero and ε₂, with the free electrons' part, is 5.0. With such a loss a zero counts only if its width is under a fifth of its energy, and this one's width is 0.38 eV. By axis, the lowest plasmons are: none under 8 eV (a zero at 2.97 eV is too damped) across c and 2.00 eV along c.", "Up to 8 eV, the mean ε₂ of the transitions between bands has a local peak of 12 at 2.7 eV. For light polarised along c, the ε₂ of the transitions between bands is already over 1 at 0.3 eV, the lowest energy that is looked at, so no onset is given. It is over 1 at the plasmon, so no clear window, in which it would stay under 1, opens there.", "At 633 nm, by axis, ε is −7.4 + 13i across c and −1.1 + 4.9i along c. Depending on the polarisation, it reflects 61% across c and 37% along c, a contrast of 24 points.", "Between 0.5 and 5 eV, a small sphere of it in water absorbs with its most prominent peak at 1.90 eV, where its cross-section for each volume is 23 μm² per μm³ and ε is −2.7 + 5.0i for the polarisation that absorbs most. By 5 eV that cross-section has risen further, to 93. The sphere's plasmon needs ε₁ near −3.5 and a small ε₂.", "From 2.01 eV to 2.95 eV, ε₁ is negative for one polarisation and positive for another, and that is the widest of several such stretches. But to count as hyperbolic it has to be larger in size than ε₂ in both, and no such range is 0.05 eV wide. Within that stretch it comes nearest at 2.14 eV, where ε is −6.3 + 10i across c and 3.5 + 5.6i along c."]}, "run_times": {"this_property": ["r²SCAN single point with independent-particle optics (14 atoms, 256 k-points, 195 bands, k·p interpolation between the k-points): 3.4 min on 4 vCPUs (Intel Xeon)."]}}